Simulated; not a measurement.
{"subject": "A step of wet etching: the Ge–Ge bond of GeH₂(GeH₃)–GeH₃, attacked in water by HO₂⁻, as an oxidant, with 1 further water molecule", "context": "The cluster is a free molecule that stands for one site of germanium, with no lattice to hold it. The etchant is met in the SC-1 clean. Clusters and etchants are crossed systematically, so this needn't be a workable etch, and one step's rate isn't a film's etch rate.", "cluster_smiles": "[GeH3][GeH2:1][GeH3:2]", "etchant_smiles": "[O-:3][OH:4]", "numbered_atoms": "1 is the centre, 2 leaves it, and 3 or an atom like it attacks, and parts from 4. Protons on N, O, S and halogens are free to move, so the names are of the starting forms.", "total_charge": -1, "method": {"search": "A learned potential (OrbMol-v2), with a correction for the solvent that we fitted to DFT, searched at random for the complexes, intermediates and saddles, with protons passing directly or by way of the other molecules. It kept only paths on which the named etchant breaks the named bond, though a water may bind the centre too, and which leave the cluster's other bonds whole. So an attack by another of the molecules, on another bond or on a capping group may be faster. Most of that search ran on a quicker network that we taught to copy the potential, which then refined the lowest. All structures are closed shells, so no path by way of radicals, or of the solid's own electrons and holes, was searched.", "structures_and_vibrations": "B3LYP-D4 in PySCF, in a C-PCM continuum of water with SMD's radii (but at least 2 Å for metals), then converged the lowest candidates, followed each saddle downhill to both its ends by relaxations in short steps, and gave the vibrations, by differences of its forces. Its basis is def2-SVP on H to F, and def2-TZVP on heavier atoms without the main groups' f functions, with diffuse functions on N, chalcogens and halogens. Every structure, vibration and energy here is from DFT or beyond. ", "energies": "Final energies are single points by PySCF, in the def2-TZVPD basis with density fitting, in SMD's continuum of water at 25 °C, with SMD18's radii for Br and I and at least 2 Å for each metal. Elements past Kr have def2's scalar-relativistic core potentials, and there is no other relativity, no spin–orbit coupling and no counterpoise correction. The second continuum is C-PCM, with 1.2 times the van der Waals radii (1.32 Å for H, and at least 2.4 Å for metals) and no surface tensions. The values in a vacuum are on the same structures. There most ions with two or more negative charges don't bind their last electrons, which only the basis holds in. CCSD(T) is a composite estimate of its basis limit in a vacuum, with ωB97M-V's solvation energy added: Hartree–Fock in quadruple zeta, MP2's correlation extrapolated from triple and quadruple zeta (both by PySCF), and Psi4's DLPNO-CCSD(T) less its local MP2 in triple zeta, with its normal cut-offs, but for a tight one on pairs and looser ones on triples. The bases are jun-cc-pV(n+d)Z for H, B to F and Al to Cl, cc-pwCVnZ for the d block, and aug-cc-pwCVnZ less its highest diffuse shell for the heavier p block, with core potentials from Cu on. The d block's outer cores and the heavier p block's d shells are correlated, and other cores are frozen. On 14 small reactions of ours, the local approximation was 0.014 eV (0.6% of their mean size) from canonical CCSD(T) on average, and at most 0.04 eV (3%), and bound every complex a little too weakly.", "charges_and_bond_orders": "Charges, Wiberg's bond orders (both in intrinsic atomic orbitals) and frontier levels are ωB97M-V's in SMD. Atoms are numbered by their lines in that point's own structure, and angles are in degrees.", "free_energies": "A free energy adds to each method's energy the zero-point and thermal terms of a rigid rotor and harmonic oscillator, with Grimme's free-rotor entropy for soft modes, at 1 mol/L. Each state is the lowest arrangement that was found for it, with no symmetry number or entropy of conformers, so values are for one bond. Changes of conformer and of hydrogen bonds, the moves of protons away from an intermediate's centre or within the reactants' and products' complexes, and a metal's uptake of water are all taken to be fast.", "barriers_and_rates": "The barrier is the largest rise in free energy along the path, from the separate reactants, their complex, or any intermediate that is reached before that rise's top. B3LYP-D4, with estimated thermal terms, judges which minima off the path are so reached. But where such a minimum seemed deep enough to raise the barrier, and its way in lay within about 30 kJ/mol of that top, ωB97M-V at 25 °C settles it for all methods. Every method's barrier is along the path that is lowest by ωB97M-V, which needn't be its own lowest. Rates are Eyring's, with no tunnelling or recrossing. The continuum is that of pure water at 25 °C at every temperature, which is a rough stand-in for a hot or concentrated bath, and its own entropy is counted in the energy. Bringing molecules together costs a gas's entropy here, so a barrier from the separate reactants probably grows too fast with temperature, by roughly 15 kJ/mol in 100 K, and these rates give no reliable activation energy."}, "known_errors": "These calculations missed their check against measurements, in every method. On 31 measured rates of molecules in water, ωB97M-V's barriers are 13 kJ/mol (17%) off on average, which is over a hundredfold in rate. It orders 49 of 53 clearly different pairs of molecules' rates rightly, but its differences are about as far off as the measured ones are large. Against 19 etch rates of Si, Ge and their compounds, each taken as one site's barrier, it's 27 kJ/mol (30%) off, and orders only 16 of 21 clear pairs rightly, so it doesn't predict selectivities. Its 22 activation energies are 30 kJ/mol (51%) too low on average. No molecule tested an oxidation, fluoride's attack on Si, or any bond of Si or Ge but Si–O, and nothing tested HfO₂, ZrO₂, a low-k film or any III–V compound but AlN. For bonds of Ge, ωB97M-V rightly makes SiGe slower than Si in TMAH, but with a barrier 40 kJ/mol (46%) too high. That of Ge in H₂O₂ is 57 (83%) too high, which wrongly makes it slower than Si there, though it really etches far faster. The continuum alone hydrates a small ion too weakly, so with few waters the separate reactants lie too high, by tens of kJ/mol where there are none, and the levels above them are too low. The barrier can still be much higher, with so little water to carry a proton or hydrate the group that leaves. In our oxidations by peroxides, ωB97M-V is on average 14 kJ/mol (about 12% of the barrier) above CCSD(T) at 100 highest saddles whose O–O is over 1.7 Å, by up to 49, but on average level with it at 292 shorter ones. So a barrier with a long O–O is probably too high, and its choice between two mechanisms with unlike O–O lengths is unreliable. The products' complex is the lowest oxidised form that was found, which may lie further steps beyond the last saddle. In our own tests, three new searches in place of the one, with an earlier and less thorough way of following them up, moved 102 barriers by 4 kJ/mol (6%) on average, 13 of them by over 10, and by at most 26. Converging and vibrating the structures again in a triple-zeta basis on every atom moved 21 smaller cases' barriers by 1.2 kJ/mol (1.4%) on average, and by at most 4. The forces leave out the grid's response. Adding it, on a finer grid, moved 34 structures' free energies by 0.3 kJ/mol on average (0.4% of a typical barrier), and by at most 3.", "separate_reactants": {"about": "The zero of every level is the cluster alone at 1 mol/L, and the etchant together with its waters at 1 mol/L, each in the continuum.", "cluster": {"centre": "Ge2", "centre's_charge": 0.15, "centre's_neighbours": [{"atoms": "Ge2–Ge3", "group": "GeH₃, which leaves", "length_ang": 2.437, "bond_order": 0.99, "charge": 0.28}, {"atoms": "Ge2–Ge1", "group": "GeH₃", "length_ang": 2.437, "bond_order": 0.99, "charge": 0.28, "angle_from_the_leaving_atom": 111}, {"atoms": "Ge2–H7", "group": "H", "length_ang": 1.546, "bond_order": 0.97, "charge": -0.08, "angle_from_the_leaving_atom": 110}, {"atoms": "Ge2–H8", "group": "H", "length_ang": 1.546, "bond_order": 0.97, "charge": -0.08, "angle_from_the_leaving_atom": 110}], "highest_filled_eV": -9.348, "lowest_empty_eV": 1.337}, "etchant_with_its_waters": {"molecules": "HO₂⁻ + H₂O", "highest_filled_eV": -8.452}}, "mechanism": "oxidation in one step", "lowest_path_found": [{"point": "the reactants' complex", "molecules": "Ge₃H₈ + HO₂⁻ + H₂O", "free_energy_at_25_C_kJ_per_mol": {"ωB97M-V": 27.2, "PBE0-D3(BJ)": 27.2, "r²SCAN-D4": 26.8, "LC-ωPBE-D3(BJ)": 27.6, "ωB97M-V in C-PCM": 37.0}, "energy_without_thermal_terms_by_ωB97M-V_kJ_per_mol": -19.0, "centre": "Ge2", "centre's_charge": 0.14, "centre's_neighbours": [{"atoms": "Ge2–Ge3", "group": "GeH₃, which leaves", "length_ang": 2.435, "bond_order": 1.0, "charge": 0.28}, {"atoms": "Ge2–Ge1", "group": "GeH₃", "length_ang": 2.435, "bond_order": 1.0, "charge": 0.27, "angle_from_the_leaving_atom": 111}, {"atoms": "Ge2–H10", "group": "H", "length_ang": 1.546, "bond_order": 0.97, "charge": -0.07, "angle_from_the_leaving_atom": 109}, {"atoms": "Ge2–H11", "group": "H", "length_ang": 1.545, "bond_order": 0.96, "charge": -0.08, "angle_from_the_leaving_atom": 110}]}, {"point": "saddle 1", "what": "Between the two ends of its descents, Ge2–O4 forms, Ge3–O4 forms, Ge2–Ge3 breaks and O4–O5 breaks.", "unstable_mode_per_cm": "474i", "that_mode_mostly_changes": ["O4–O5", "Ge3–O4", "Ge2–O4"], "free_energy_at_25_C_kJ_per_mol": {"ωB97M-V": 112.8, "PBE0-D3(BJ)": 98.6, "r²SCAN-D4": 70.7, "LC-ωPBE-D3(BJ)": 140.8, "ωB97M-V in C-PCM": 93.8}, "energy_without_thermal_terms_by_ωB97M-V_kJ_per_mol": 65.1, "centre": "Ge2", "centre's_charge": 0.35, "centre's_neighbours": [{"atoms": "Ge2–Ge3", "group": "GeH₃(O), which leaves", "length_ang": 2.573, "bond_order": 0.7, "charge": 0.32}, {"atoms": "Ge2–Ge1", "group": "GeH₃", "length_ang": 2.502, "bond_order": 0.86, "charge": 0.15, "angle_from_the_leaving_atom": 96}, {"atoms": "Ge2–O4", "group": "O(Ge)(O)", "length_ang": 2.098, "bond_order": 0.38, "charge": -0.6, "hydrogen_bonds_accepted": 0, "angle_from_the_leaving_atom": 58}, {"atoms": "Ge2–H10", "group": "H", "length_ang": 1.552, "bond_order": 0.94, "charge": -0.11, "angle_from_the_leaving_atom": 122}, {"atoms": "Ge2–H11", "group": "H", "length_ang": 1.553, "bond_order": 0.93, "charge": -0.12, "angle_from_the_leaving_atom": 121}], "other_changing_bonds": [{"atoms": "Ge3–O4", "length_ang": 2.301, "bond_order": 0.28}, {"atoms": "O4–O5", "length_ang": 1.679, "bond_order": 0.74}]}, {"point": "the products' complex", "molecules": "Ge₂H₆O + GeH₃O⁻ + H₂O", "free_energy_at_25_C_kJ_per_mol": {"ωB97M-V": -316.9, "PBE0-D3(BJ)": -307.7, "r²SCAN-D4": -319.9, "LC-ωPBE-D3(BJ)": -316.3, "ωB97M-V in C-PCM": -322.3}, "energy_without_thermal_terms_by_ωB97M-V_kJ_per_mol": -370.3, "centre": "Ge2", "centre's_charge": 0.7, "centre's_neighbours": [{"atoms": "Ge2–Ge3", "group": "GeH₃(O), which leaves", "length_ang": 4.609, "bond_order": 0, "charge": 0.78}, {"atoms": "Ge2–Ge1", "group": "GeH₃", "length_ang": 2.44, "bond_order": 0.96, "charge": 0.22}, {"atoms": "Ge2–O5", "group": "OH", "length_ang": 1.81, "bond_order": 0.79, "charge": -0.94, "hydrogen_bonds_accepted": 0}, {"atoms": "Ge2–H10", "group": "H", "length_ang": 1.544, "bond_order": 0.94, "charge": -0.1}, {"atoms": "Ge2–H11", "group": "H", "length_ang": 1.549, "bond_order": 0.92, "charge": -0.13}], "imaginary_modes_counted_as_real_per_cm": ["26i"]}], "barrier": {"at_25_C_kJ_per_mol": {"ωB97M-V": 112.8, "PBE0-D3(BJ)": 98.6, "r²SCAN-D4": 70.7, "LC-ωPBE-D3(BJ)": 140.8, "ωB97M-V in C-PCM": 93.8}, "range_over_the_methods_kJ_per_mol": 70.1, "that_range_as_percent_of_ωB97M-V's_barrier": 62, "by_ωB97M-V_it_runs": "from the separate reactants to saddle 1", "its_parts_by_ωB97M-V_kJ_per_mol": {"energy_in_a_vacuum": -58.8, "the_continuum": 123.9, "zero_point_energy": 1.6, "thermal_enthalpy": 1.7, "minus_T_times_entropy": 44.5}, "the_same_rise_by_the_structures'_B3LYP-D4_kJ_per_mol": 103.2}, "rates": [{"celsius": 25, "barrier_by_ωB97M-V_kJ_per_mol": 112.8, "log10_of_the_rate_per_second_with_1_mol_per_L_of_etchant": {"ωB97M-V": -7.0, "PBE0-D3(BJ)": -4.5, "r²SCAN-D4": 0.4, "LC-ωPBE-D3(BJ)": -11.9, "ωB97M-V in C-PCM": -3.6}, "log10_of_the_dilute_rate_constant_from_the_separate_reactants_by_ωB97M-V_L_per_mol_s": -7.0}, {"celsius": 80, "barrier_by_ωB97M-V_kJ_per_mol": 121.4, "log10_of_the_rate_per_second_with_1_mol_per_L_of_etchant": {"ωB97M-V": -5.1, "PBE0-D3(BJ)": -3.0, "r²SCAN-D4": 1.1, "LC-ωPBE-D3(BJ)": -9.2, "ωB97M-V in C-PCM": -2.3}}], "net_reaction": {"about": "That bond's reaction with the neutral reagent, between separate molecules in the continuum with no explicit water, each at 1 mol/L but for water, which is pure. The path's own products may differ from these, as by taking up water. Against eight measured equilibria, ωB97M-V's net reactions are 28 kJ/mol (109%) too favourable for the four in which HF replaces a borate's OH, and 6 (47%) off on average for the rest.", "smiles": "OO + [GeH3][GeH2][GeH3] >> O + [GeH3][O][GeH2][GeH3]", "free_energy_at_25_C_kJ_per_mol": {"ωB97M-V": -341.5, "PBE0-D3(BJ)": -325.2, "r²SCAN-D4": -334.5, "LC-ωPBE-D3(BJ)": -339.6, "CCSD(T)": -347.4, "ωB97M-V in C-PCM": -335.0}, "energy_without_thermal_terms_by_ωB97M-V_kJ_per_mol": -354.6}, "other_saddles_or_held_points": {"about": "These are the structures' own B3LYP-D4 energies, with no thermal terms, above the reactants' complex. None is on the paths above.", "list": [{"between": ["the reactants' complex", "an intermediate with the bond broken and nothing in its place"], "is_a_saddle": false, "energy_kJ_per_mol": 66.9, "changing_bonds_ang": ["Ge–Ge 4.00"]}, {"between": ["the products' complex", "an intermediate with the bond broken and nothing in its place"], "is_a_saddle": true, "energy_kJ_per_mol": 85.1, "changing_bonds_ang": ["Ge–O 2.69", "O–O 1.62"]}]}, "starts_in_the_search": 8712, "series": ["Ge–GeH₃, with H or GeH₃ on the centre, in which what changes is the number of GeH₃ groups on the centre", "Ge(GeH₃)–GeH₃, with H or OH on the centre, in which what changes is the number of OH groups on the centre", "Ge(GeH₃)–GeH₃, with H or F on the centre, in which what changes is the number of F groups on the centre", "MH₂ with two M′H₃ groups, one of which leaves, in which what changes is the elements M and M′", "GeH₂(GeH₃)–GeH₃ with each etchant"], "structures_ang": {"the separate cluster": ["Ge 0.078 -1.775 1.013", "Ge -0.942 0.286 0.205", "Ge 0.616 1.564 -1.163", "H 1.325 -1.458 1.865", "H -0.905 -2.591 1.881", "H 0.518 -2.656 -0.175", "H -2.202 -0.053 -0.624", "H -1.400 1.145 1.406", "H -0.028 2.865 -1.689", "H 1.074 0.728 -2.376", "H 1.867 1.945 -0.344"], "the reactants' complex": ["Ge -0.250 -0.797 1.976", "Ge 0.303 1.218 0.725", "Ge 2.432 0.978 -0.431", "O -3.062 -0.533 -0.558", "O -2.622 -0.317 -1.949", "O -0.401 -1.587 -2.106", "H -1.665 -0.710 2.587", "H -0.187 -2.042 1.070", "H 0.757 -0.989 3.130", "H 0.383 2.416 1.699", "H -0.811 1.534 -0.298", "H 3.565 0.718 0.585", "H 2.788 2.246 -1.236", "H 2.388 -0.215 -1.410", "H -2.600 0.170 -0.072", "H -1.285 -1.061 -2.027", "H 0.267 -1.028 -1.684"], "saddle 1": ["Ge -0.514 -2.669 1.106", "Ge 0.115 -0.558 -0.081", "Ge -0.525 1.048 1.825", "O 0.376 1.518 -0.239", "O 0.981 2.559 -1.410", "O 0.380 1.024 -3.553", "H 0.274 -2.875 2.428", "H -2.013 -2.713 1.510", "H -0.268 -3.958 0.268", "H 1.591 -0.857 -0.455", "H -0.769 -0.663 -1.354", "H -1.692 2.043 1.618", "H -1.085 0.021 2.872", "H 0.618 1.767 2.581", "H 1.924 2.489 -1.189", "H -0.017 0.233 -3.155", "H 0.623 1.589 -2.772"], "the products' complex": ["Ge -2.008 -0.294 0.618", "Ge -1.375 -0.346 -1.738", "Ge 2.100 -0.638 1.277", "O 1.908 0.176 -0.280", "O 0.311 -0.974 -1.940", "O 0.757 2.501 -0.246", "H -1.311 0.857 1.368", "H -3.534 -0.099 0.748", "H -1.629 -1.621 1.306", "H -2.246 -1.330 -2.548", "H -1.462 1.058 -2.387", "H 1.490 0.214 2.423", "H 1.389 -2.018 1.264", "H 3.604 -0.868 1.593", "H 0.951 -0.530 -1.272", "H 1.204 1.585 -0.236", "H -0.148 2.327 0.051"]}, "run_times": ["search by a learned potential (OrbMol-v2) plus a model of solvation, 3 runs (11 to 17 atoms): 83 to 1,240 s each on 16 vCPUs (AMD EPYC).", "convergence of saddles, with the descents to their ends, by B3LYP-D4 in C-PCM water, in PySCF, 5 runs (17 atoms): 217 to 882 s each on 8 vCPUs (AMD EPYC, Intel Xeon).", "relaxation of the lowest candidates by B3LYP-D4 in C-PCM water, in PySCF, 2 runs (17 atoms): 223 to 237 s each on 8 vCPUs (AMD EPYC).", "vibrations by B3LYP-D4 in C-PCM water, in PySCF, 4 runs (12 to 17 atoms): 108 to 349 s each on 16 vCPUs (AMD EPYC, Intel Xeon).", "def2-TZVPD single points in PySCF, in four functionals in SMD water, and in ωB97M-V also in C-PCM and a vacuum, 12 runs (3 to 17 atoms): 18 to 470 s each on 4 vCPUs (AMD EPYC, Intel Xeon).", "relaxation of the lowest candidates by B3LYP-D4 in C-PCM water, in PySCF, 5 runs (3 to 12 atoms): 17 to 158 s each on 4 vCPUs (AMD EPYC, Intel Xeon).", "vibrations by B3LYP-D4 in C-PCM water, in PySCF, 4 runs (3 to 11 atoms): 7 to 227 s each on 4 vCPUs (AMD EPYC).", "search by a learned potential (OrbMol-v2) plus a model of solvation, 3 runs (3 to 6 atoms): 10 to 418 s each on 4 vCPUs (AMD EPYC)."]}